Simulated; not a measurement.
{"formula": "BiZn2VO6", "space_group": "P-1", "property": "point defect", "of": {"defect": "V vacancy"}, "method": {"name": "r²SCAN supercell at one k-point, searched from several starting structures in PBEsol, corrected for its size, and set against HSE06's band edges", "program": "VASP 6.6.1, with our DFT code for the band edges and the permittivity, our DFT code for the search for higher spins, and pydefect 0.10.1 for the correction"}, "notes": ["Charges from +3 to −5 were calculated, in a supercell of 80 atoms whose images lie 10.5 Å apart. There, at one mean-value k-point, away from Γ, VASP relaxed 76 defect structures with PBEsol, and then, with r²SCAN, the best at each charge that the defect held. A relaxation stops, often at its first step in the second functional, once it is predicted to gain under 4 meV more in the first or 8 meV in the second, and that gain is counted. One that runs out of steps may have up to 50 meV left. The size correction (after Kumagai and Oba) uses a static permittivity of 12.7 to 18.4 by axis."], "caution": "Some of these results are doubtful; see the notes after them.", "values": {"host_band_gap_eV": 4.05, "stable_charges": null, "transition_levels": [{"charges": "+3/+2", "above_valence_band_eV": null, "below_conduction_band_eV": null}, {"charges": "+2/+1", "above_valence_band_eV": 0.67, "below_conduction_band_eV": 3.38}, {"charges": "+1/0", "above_valence_band_eV": 1.55, "below_conduction_band_eV": 2.5}, {"charges": "0/-1", "above_valence_band_eV": 1.96, "below_conduction_band_eV": 2.09}, {"charges": "-1/-2", "above_valence_band_eV": 1.96, "below_conduction_band_eV": 2.08}, {"charges": "-2/-3", "above_valence_band_eV": null, "below_conduction_band_eV": null}, {"charges": "-3/-5", "above_valence_band_eV": null, "below_conduction_band_eV": null}], "formation_energy_with_fermi_level_at_valence_band_top_eV": {"+3": null, "+2": 3.3, "+1": 3.97, "0": 5.53, "-1": 7.49, "-2": 9.45, "-3": null, "-5": null}, "formation_energy_with_fermi_level_in_mid_gap_eV": null, "growth_for_these_energies": {"favours_the_defect": "most", "chemical_potentials_from_elements_at_0_K_eV": {"V": -6.66}, "in_equilibrium_with": ["O₂ gas at 1000 K and 1 bar", "solid BiVO₄ from the Materials Project", "solid Bi₄V₂O₁₁ from the Materials Project"]}, "opposite_growth": {"chemical_potentials_from_elements_at_0_K_eV": {"V": -3.21}, "in_equilibrium_with": ["elemental Bi", "solid ZnO from the Materials Project", "solid BiVO₄ from the Materials Project", "solid ZnV₂O₄ from the Materials Project"], "adds_to_formation_energy_eV": 3.45}, "unpaired_electrons": {"+3": null, "+2": 1, "+1": 0, "0": 1, "-1": 0, "-2": 1, "-3": 0, "-5": null}}, "structure": {"cell": {"a": 5.725, "b": 6.863, "c": 6.897, "alpha": 80.32, "beta": 79.11, "gamma": 80.56}, "sites": [["Bi", "2i", 0.2157, 0.2963, 0.2147], ["Zn", "2i", 0.2762, 0.9082, 0.5885], ["Zn", "2i", 0.2792, 0.3876, 0.6719], ["V", "2i", 0.2284, 0.8052, 0.1148], ["O", "2i", 0.009, 0.3131, 0.8941], ["O", "2i", 0.135, 0.6605, 0.6209], ["O", "2i", 0.1393, 0.9848, 0.279], ["O", "2i", 0.3373, 0.9058, 0.8823], ["O", "2i", 0.3581, 0.1904, 0.494], ["O", "2i", 0.4448, 0.6222, 0.1944]], "relaxed_in": "r²SCAN", "starting_structure": "a calculated one from the Materials Project"}, "ground_state": {"method": "r²SCAN", "program": "our DFT code", "energy_above_hull_meV_per_atom": 3, "magnetic_order": "none"}, "notes_on_the_results": {"notes": ["Aligned by the mean electrostatic potential, HSE06's valence-band top lies 0.59 eV below r²SCAN's, and its conduction-band bottom 0.47 eV above r²SCAN's, whose gap is 2.99 eV with the supercell's settings. These values leave out spin–orbit coupling, which narrows the ground state's gap by 0.03 eV. Unless it is said below, a deep level stays put while those edges move, so its depth changes by that edge's shift.", "At a charge of −5, one O atom nearby moves 1.3 Å away from the site, and then has 1 V at 1.86 Å and 1 Zn at 2.11 Å. At a charge of −2, with one unpaired electron and 87% of the atoms' spin on two O, one O atom nearby moves 1.6 Å, and then has 1 O at 1.35 Å. At a charge of −1, one O atom nearby moves 1.7 Å, into the empty site, and then has 2 O at 1.44 to 1.50 Å. At a charge of 0, with one unpaired electron and 89% of the atoms' spin on four O, one O atom nearby moves 1.9 Å, into the empty site, and then has 2 O at 1.38 to 1.41 Å. At a charge of +1, one O atom nearby moves 1.6 Å, into the empty site, and then has 2 O at 1.41 to 1.47 Å, while one other O atom moves 1.5 Å towards the site, and 4 atoms have between them formed 3 O–O bonds of 1.41 to 1.47 Å.", "These energies put the crystal 3 meV per atom above its competing phases of other formulas, which is within the functional's error, so it is taken as level with them, which narrows the chemical potentials' range or fixes them.", "Where a closed shell's last filled and first empty orbitals lay close in energy and were at least partly localised, our DFT code relaxed it in r²SCAN both without spin and as a triplet. For the charge of +3, where they lay 0.13 eV apart, the triplet lies 0.38 eV higher than the closed shell once the spread carriers have moved with the band edges (0.20 eV lower before). So the spin at +3 is unsure in r²SCAN. No state with opposed spins and no net moment was sought.", "For the charge of +3 the higher spin is passed over only for how its spread carriers are counted. With the true, wider gap the defect might hold them otherwise than in r²SCAN, and that spin might then be the lower. So the energy at a charge of +3 turns on that, and isn't settled. That leaves the list of stable charges and the level (+3/+2) unsettled.", "At a charge of −1 the defect can capture an electron from the conduction-band bottom, which frees 2.08 eV. Its luminescence isn't settled, since with the atoms held the charge of −2 didn't stay on the defect, so these numbers are only for information. The atoms then move, by 7.1 amu^½ Å in mass-weighted distance, and give 1.89 eV to phonons, so the emission peaks at 0.19 eV. By the forces that set off that motion, the phonons' mean energy is 17 meV, and so the Huang–Rhys factor is 114. That makes the band 0.42 eV wide at half its height in the cold, and 0.75 eV at 300 K. The two states' parabolas cross 0.00 eV up, which is the classical barrier to capture without light. Any error in HSE06's gap passes into these energies.", "At a charge of −3 or above, the vacancy's holes can bond the anions around it in many ways. So further starting structures brought those anions together, or moved one towards the empty site. The most promising new structures, if any, were also relaxed in r²SCAN, and count where it finds them clearly lower. A still lower one isn't ruled out. At a charge of −5 the correction for the cell's size is 3.3 eV. It takes the charge as a point, and hasn't been tested here at so high a charge, so what rests on that state is less sure than usual.", "This method gives each carrier all of its band edge's move from r²SCAN to HSE06, or none of it, though a carrier may really take a part. Carriers that several atoms near the defect share are given none, which may leave the calculated state too low at a charge of +3, +2 and 0. So the energy at a charge of +3 turns on that, and isn't settled. That leaves the same results unsettled.", "The closed shell at a charge of −3 came out unstable beside a stable open one, from whose structure it wasn't started. So a lower form or spin of it may have been missed, and its energy and levels aren't settled. That charge may be the lowest in mid-gap, so the energy there isn't settled.", "These numbers aren't settled, and are only for information. With the Fermi level at the valence-band top, the formation energy came out at 3.15 eV at a charge of +3 and 12.20 eV at −3.", "O₂ is taken as no richer than at 1000 K and 1 bar, and all else is at 0 K. With the Fermi level near enough to the conduction-band bottom its energy is below zero, so it would form until it had pushed the Fermi level back.", "The size correction reaches 3.3 eV, so the energy at a charge of −5 is less sure. By this method, the last hole at a charge of +3 is bound hardly more deeply, if at all, than one that traps itself in the perfect crystal, which gains 0.45 eV with its self-interaction avoided. So it may belong or pass to the host, and that charge may not be stable. The charge −1 is stable by only 0.01 eV, which is within this method's error, so it may not be stable at all. Its structure at a charge of +3, +2 and −3 isn't described here, and may differ by bonds that are broken or made. Only the nearest neighbours are listed, so longer bonds may be left out. In such a compound of Bi and V, HSE06's gap may be too wide as well as too narrow, and the levels' depths err with it. The edges' error also passes into the formation energies of charged states, and of those with a shallow or localised carrier.", "Separate calculations, on this crystal or similar ones, suggest that, at a charge of −4 or −5, the vacancy may have a lower structure than this search found, in which an atom of another element has left its own site for the empty one. So the values that this is estimated to change most aren't given, and others may be off by some tenths of an eV. The other values and notes are for the structures that were found, which may persist behind a barrier that wasn't calculated.", "At one or more charges, the potentials at the distant atoms, on which the correction for the supercell's size is aligned, disagree among themselves. So that correction is unusually uncertain there, and the values that it's likeliest to spoil aren't given.", "The remaining notes are on the crystal's structure and ground state.", "Without spin–orbit coupling, a wide gap in r²SCAN of an oxide of Bi is typically within about 10% of the measured edge of absorption."], "on_the_method": {"known_error": "This sort of defect wasn't checked systematically, but donors' levels deeper than 0.1 eV were 0.4 eV from measured ones on average, and anion vacancies' 0.6 eV; formation energies were 0.5 eV off for Schottky and Frenkel pairs, nearly all in halides, and a like calculation of neutral oxygen vacancies was 0.8 eV off."}}, "run_times": {"this_property": ["Our DFT code, r²SCAN single point (20 atoms, 36 k-points): 10 s on 4 vCPUs (Intel Xeon Platinum 8488C).", "Our DFT code, HSE06 single point with band energies (20 atoms, 30 k-points, bands at 5 k-points): 3.4 min on 16 vCPUs (Intel Xeon).", "Our DFT code, r²SCAN single point with band energies (20 atoms, 80 k-points, bands at 4 k-points): 7 s on 16 vCPUs (Intel Xeon).", "Our DFT code, r²SCAN DFPT Γ-point phonons, permittivity and Born charges with their ground state (20 atoms, 36 k-points, further k-points of its own for the field's response): 37 s on 16 vCPUs (AMD EPYC).", "pydefect, finite-size charge corrections, 96 runs: 2 to 5 s each on 4 vCPUs, summing to 4.2 min.", "Our DFT code, r²SCAN relaxation of a supercell's atoms, to compare its spins, 2 runs (79 atoms, 1 k-point): 1.9 min (4 steps) and 5.4 min (spin-polarised, 7 steps) on 4 vCPUs (Intel Xeon).", "Its runs, timed or not, include those on the perfect crystal, and any on an element, but not those behind its hull of competing phases."]}}